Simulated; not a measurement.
{"formula": "Cr2N", "space_group": "P-31m", "property": "phonon-limited electrical resistivity", "method": {"name": "An attempt at harmonic phonons and their coupling to each spin's electrons by linear response in PBEsol, without spin–orbit coupling", "program": "dft", "known_error": "It leaves out magnons and disorder of the spins, and in our tests it gave 0.24 to 0.79 times the measured resistivities of seven magnets that are ordered at 300 K, and Fe's current a polarisation of 21%, against 77% measured in a film (arXiv:2412.20531)."}, "notes": ["It's in PBEsol since the DFT code's linear response in r²SCAN doesn't take magnets.", "The remaining notes are on the crystal's structure and ground state.", "A real form can lie above another if it is made at high pressure or temperature. DFT can also misrank two forms, as r²SCAN puts rutile above anatase, and hcp Co above bcc.", "r²SCAN can give a metal moments that are too large, or that the real one lacks, and can choose the wrong order.", "r²SCAN puts the magnetic metals Cr, Fe and Co too low in energy beside many of their compounds, so this crystal's energy above the hull may be too high."], "caution": "The crystal's structure or ground state is in some doubt; see the notes after the results.", "structure": {"cell": {"a": 4.852, "c": 4.534}, "sites": [["Cr", "6k", 0.3353, 0, 0.2454], ["N", "1a", 0, 0, 0], ["N", "2d", "1/3", "2/3", 0.5]], "relaxed_in": "r²SCAN", "starting_structure": "a measured one from the Crystallography Open Database"}, "values": {"resistivity_300K_microohm_cm": null}, "ground_state": {"method": "r²SCAN", "program": "dft", "energy_above_hull_meV_per_atom": 138, "magnetic_order": "antiferromagnetic"}, "notes_on_the_results": {"notes": ["No value is given. PBEsol loses its moments, so the response would be of another state than the ground state's. Either state may be the real one.", "The remaining notes are on the crystal's structure and ground state.", "Another structure of this formula, one built by analogy with a form of Mn₂N, in space group Pbcn, lies 11 meV per atom below the crystal.", "In its magnetic order, a distortion strains the crystal by up to 1.1% and shifts atoms by up to 0.08 Å, which is averaged out in the structure that is given."]}, "run_times": {"this_property": ["PBEsol single point (18 atoms, 48 k-points, spin-polarised): 10 s on 4 vCPUs (AMD EPYC).", "PBEsol single point, 2 runs (18 atoms, 540 k-points): 18 s and 23 s (spin-polarised) on 16 vCPUs (AMD EPYC).", "PBEsol relaxation (18 atoms, 192 k-points, spin-polarised, 10 steps): 31 s on 16 vCPUs (AMD EPYC).", "Together these used 20 vCPU-minutes."]}}